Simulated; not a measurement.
{"formula": "Eu2PdSi3", "space_group": "P6/mmm", "property": "electric field gradients and quadrupole couplings", "method": {"name": "r²SCAN", "program": "our DFT code", "known_error": "In our tests on 74 crystals, none a known magnet or with a U, 83 quadrupole couplings lay typically 10% from the measured ones, but small ones can be far off, and in four salts with nearly degenerate d orbitals Fe's Mössbauer splittings were mostly 1.6 to 3 times too large."}, "notes": ["The gradients are for atoms at rest. Vzz is the tensor's principal value of largest size. A coupling is the size of eQVzz/h, for the isotope's tabulated quadrupole moment Q (Stone, IAEA, INDC(NDS)-0833, 2021). A site's number counts its element's sites in the structure's order.", "Spin–orbit coupling is left out, which can move the gradients at and beside Eu. In our tests it moved some heavy elements' by next to nothing, and Bi's in Bi₂Se₃ by over half.", "The gradient at Pd is what is left of large parts that cancel. In our repeats of gradients over 0.3 × 10²¹ V/m² that passed our other checks, our DFT code's and VASP's sizes differed by over a quarter at 3 of 36 sites of Pd and 12 of 55 of Pt.", "We haven't compared a gradient at Eu with measurement, so the known error doesn't cover it.", "The gradients are those of the magnetic state, whose order, uneven filling of the orbitals or slight distortion can give a site a gradient or an asymmetry that the structure's symmetry forbids. Where it makes a site's atoms differ, the largest is given. An NQR line leaves out the hyperfine field of that order, which would split it.", "The remaining notes are on the crystal's structure and ground state.", "r²SCAN puts Eu's filled 4f levels too high, which narrows the gap of a compound of divalent Eu or closes it, and its volume can be 5% too small.", "r²SCAN can choose the wrong magnetic order in a metal."], "caution": "Some of these results are doubtful; see the notes after them.", "values": {"sites": {"Eu1": {"Vzz_1e21_V_per_m2": 0.11, "asymmetry": 0.0, "Vzz_axis": "along c", "isotope": "151Eu", "quadrupole_coupling_size_MHz": 2.48, "highest_NQR_line_MHz": 0.744}, "Eu2": {"Vzz_1e21_V_per_m2": -4.68, "asymmetry": 0.46, "Vzz_axis": "along c", "isotope": "151Eu", "quadrupole_coupling_size_MHz": 102, "highest_NQR_line_MHz": 29.5}, "Pd": {"Vzz_1e21_V_per_m2": 16.8, "asymmetry": 0.0, "isotope": "105Pd", "quadrupole_coupling_size_MHz": 268, "highest_NQR_line_MHz": 80.5}, "Si": {"Vzz_1e21_V_per_m2": -1.7, "asymmetry": 0.4}}}, "structure": {"cell": {"a": 8.283, "c": 4.321}, "sites": [["Eu", "1a", 0, 0, 0], ["Eu", "3f", 0.5, 0, 0], ["Pd", "2d", "1/3", "2/3", 0.5], ["Si", "6m", 0.1647, 0.3294, 0.5]], "relaxed_in": "r²SCAN", "starting_structure": "a measured one from the Crystallography Open Database"}, "ground_state": {"method": "r²SCAN", "program": "our DFT code", "energy_above_hull_meV_per_atom": 0, "magnetic_order": "ferrimagnetic"}, "notes_on_the_results": {"notes": ["At Pd and Si, a coarser mesh of k-points may change the gradient by up to a quarter, or by 0.04 × 10²¹ V/m² where it is small.", "The remaining notes are on the crystal's structure and ground state.", "Learned potentials relaxed some other structures of this formula and put them higher, and DFT didn't calculate them, so one may still be lower."]}, "run_times": {"this_property": ["Our DFT code, r²SCAN single point with electric field gradients, 2 runs (12 atoms, spin-polarised): 30 s (432 k-points) and 51 s (960 k-points) on 16 vCPUs (AMD EPYC)."]}}